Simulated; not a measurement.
{"formula": "Nb5Si4", "space_group": "P4_12_12", "property": "Bader charges", "method": {"name": "r²SCAN, with Bader's analysis of the density", "program": "our DFT code", "known_error": "In our tests on over 100 crystals, our DFT code's and VASP's mean charges of an element differed by 0.01 e in the median, and by about 0.3 e at most, in perchlorates, where our DFT code's match a calculation with all the electrons."}, "notes": ["Sites are numbered by element in the order of the structure's list, and are given only where an element's atoms differ by 0.05 e or more.", "A Bader charge is not an oxidation state: in a salt it's usually smaller, and in an alloy it also counts how the atoms share the space.", "Our own script averages the atoms' charges, and gives any maximum of the density on a bond between two like atoms of a non-metal or metalloid to those atoms.", "Electrons between the atoms, as in an electride, count as an atom's unless the density has a maximum there."], "values": {"mean_charges_e": {"Nb": 0.88, "Si": -1.1}, "charges_of_unlike_sites_e": {"Nb1": 0.84, "Nb2": 1.0, "Nb3": 0.79}, "mean_basin_volumes_Å3": {"Nb": 14.7, "Si": 17.2}}, "structure": {"cell": {"a": 6.762, "c": 12.44}, "sites": [["Nb", "4a", 0.1694, 0.1694, 0], ["Nb", "8b", 0.0046, 0.339, 0.2195], ["Nb", "8b", 0.0039, 0.8492, 0.1238], ["Si", "8b", 0.0439, 0.3042, 0.8134], ["Si", "8b", 0.1374, 0.7908, 0.9234]], "relaxed_in": "r²SCAN", "starting_structure": "a calculated one from the Open Quantum Materials Database"}, "ground_state": {"method": "r²SCAN", "program": "our DFT code", "energy_above_hull_meV_per_atom": 44, "magnetic_order": "none"}, "run_times": {"this_property": ["Our DFT code, r²SCAN single point with Bader charges (36 atoms, 192 k-points): 56 s on 16 vCPUs (AMD EPYC)."]}}